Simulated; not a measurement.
{"formula": "LiAl(NH2)4", "space_group": "P2_1/c", "property": "electric field gradients and quadrupole couplings", "method": {"name": "r²SCAN+rVV10", "program": "dft", "known_error": "In our tests on 74 crystals, 83 quadrupole couplings of various elements lay typically 10% from the measured ones, and within 25% four times in five, though small ones can be far off."}, "notes": ["The gradients are for atoms at rest. Vzz is the tensor's principal value of largest size. A coupling is the size of eQVzz/h, for the isotope's tabulated quadrupole moment Q (Stone, IAEA, INDC(NDS)-0833, 2021). A site's number counts its element's sites in the structure's order.", "Our tests had no ²H, and no ¹⁴N in a molecule. Where water or a CH₃, NH₃ or NH₄ group turns, a measured coupling is an average, and can be far smaller.", "The remaining notes are on the crystal's structure and ground state.", "The gap in r²SCAN+rVV10 is typically 20 to 30% too narrow, by our tests."], "caution": "Some of these results are doubtful; see the notes after them.", "values": {"sites": {"Li": {"Vzz_1e21_V_per_m2": 0.097, "asymmetry": 0.65, "isotope": "7Li", "quadrupole_coupling_size_MHz": 0.094, "highest_NQR_line_MHz": 0.05}, "Al": {"Vzz_1e21_V_per_m2": 0.45, "asymmetry": 0.87, "Vzz_axis": "towards a neighbouring N", "isotope": "27Al", "quadrupole_coupling_size_MHz": 1.61, "highest_NQR_line_MHz": 0.435}, "N1": {"Vzz_1e21_V_per_m2": -7.04, "asymmetry": 0.75, "isotope": "14N", "quadrupole_coupling_size_MHz": 3.48, "highest_NQR_line_MHz": 3.26}, "N2": {"Vzz_1e21_V_per_m2": -6.94, "asymmetry": 0.77, "isotope": "14N", "quadrupole_coupling_size_MHz": 3.43, "highest_NQR_line_MHz": 3.23}, "N3": {"Vzz_1e21_V_per_m2": -6.77, "asymmetry": 0.8, "isotope": "14N", "quadrupole_coupling_size_MHz": 3.35, "highest_NQR_line_MHz": 3.18}, "N4": {"Vzz_1e21_V_per_m2": -7.05, "asymmetry": 0.75, "isotope": "14N", "quadrupole_coupling_size_MHz": 3.48, "highest_NQR_line_MHz": 3.27}, "H1": {"Vzz_1e21_V_per_m2": 3.79, "asymmetry": 0.12, "isotope": "2H", "quadrupole_coupling_size_MHz": 0.262, "highest_NQR_line_MHz": 0.204}, "H2": {"Vzz_1e21_V_per_m2": 3.89, "asymmetry": 0.1, "isotope": "2H", "quadrupole_coupling_size_MHz": 0.269, "highest_NQR_line_MHz": 0.208}, "H3": {"Vzz_1e21_V_per_m2": 3.66, "asymmetry": 0.12, "isotope": "2H", "quadrupole_coupling_size_MHz": 0.253, "highest_NQR_line_MHz": 0.197}, "H4": {"Vzz_1e21_V_per_m2": 3.79, "asymmetry": 0.11, "isotope": "2H", "quadrupole_coupling_size_MHz": 0.262, "highest_NQR_line_MHz": 0.204}, "H5": {"Vzz_1e21_V_per_m2": 3.7, "asymmetry": 0.13, "isotope": "2H", "quadrupole_coupling_size_MHz": 0.256, "highest_NQR_line_MHz": 0.2}, "H6": {"Vzz_1e21_V_per_m2": 3.79, "asymmetry": 0.12, "isotope": "2H", "quadrupole_coupling_size_MHz": 0.262, "highest_NQR_line_MHz": 0.204}, "H7": {"Vzz_1e21_V_per_m2": 3.87, "asymmetry": 0.11, "isotope": "2H", "quadrupole_coupling_size_MHz": 0.268, "highest_NQR_line_MHz": 0.208}, "H8": {"Vzz_1e21_V_per_m2": 3.82, "asymmetry": 0.11, "isotope": "2H", "quadrupole_coupling_size_MHz": 0.264, "highest_NQR_line_MHz": 0.205}}}, "structure": {"cell": {"a": 7.173, "b": 7.07, "c": 11.601, "beta": 126.99}, "sites": [["Li", "4e", 0.1507, 0.0384, 0.3772], ["Al", "4e", 0.3631, 0.7373, 0.3569], ["N", "4e", 0.2063, 0.5404, 0.2252], ["N", "4e", 0.2578, 0.7409, 0.969], ["N", "4e", 0.2618, 0.5381, 0.75], ["N", "4e", 0.3113, 0.2382, 0.017], ["H", "4e", 0.1023, 0.6953, 0.4274], ["H", "4e", 0.1421, 0.5592, 0.6422], ["H", "4e", 0.2088, 0.5474, 0.1385], ["H", "4e", 0.2368, 0.2498, 0.5686], ["H", "4e", 0.2461, 0.115, 0.9605], ["H", "4e", 0.2525, 0.0942, 0.7633], ["H", "4e", 0.3657, 0.7203, 0.5742], ["H", "4e", 0.3913, 0.038, 0.2605]], "relaxed_in": "r²SCAN+rVV10", "starting_structure": "a calculated one from the Open Quantum Materials Database"}, "ground_state": {"method": "r²SCAN+rVV10", "program": "dft", "energy_above_hull_meV_per_atom": 0, "magnetic_order": "none"}, "notes_on_the_results": {"notes": ["By Löwdin's projections, Al's p orbital along the axis of Vzz holds 0.41 electrons, and the two across it 0.43 each on average. These counts move charge from anions to cations, so they compare only between sites with like neighbours, and to about 0.03 electron. In our tests an imbalance of under 0.2 electron followed the gradient poorly.", "Where the asymmetry is near 1, Vzz's sign and axis say little.", "The remaining notes are on the crystal's structure and ground state.", "Learned potentials relaxed some other structures of this formula and put them higher, and DFT didn't calculate them, so one may still be lower."]}, "run_times": {"this_property": ["r²SCAN+rVV10 single point with electric field gradients (56 atoms, 96 k-points): 14 s on 16 vCPUs (AMD EPYC).", "r²SCAN+rVV10 single point (56 atoms, 96 k-points): 28 s on 16 vCPUs (Intel Xeon).", "Together these used 11 vCPU-minutes."]}}